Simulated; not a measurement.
{"formula": "MgIrF6", "space_group": "P312", "property": "band gap and magnetic moments under pressure", "method": {"name": "r²SCAN, from cells of slightly less and more volume with the shape and atoms relaxed, at 0 K", "program": "dft", "known_error": "In our tests of r²SCAN on nine mostly stiff crystals without moments, the gap's dE/d ln V was on average 1.0 eV from the measured one and its dE/dP 7 meV per GPa, though a soft crystal's error per GPa can be many times that, and those tests say nothing of a magnet's slopes."}, "notes": ["The slopes leave out spin–orbit coupling, which can change them.", "The remaining notes are on the crystal's structure and ground state.", "With spin–orbit coupling a gap in r²SCAN is usually too narrow, so it needn't be nearer the real one than the gap without.", "The magnetic orders were compared without spin–orbit coupling, which is strong on Ir, and can change which is lowest.", "r²SCAN can choose the wrong magnetic order, or give one to a crystal that really has none."], "caution": "Some of these results are doubtful; see the notes after them.", "values": {"gap_slope_with_pressure_meV_per_GPa": -2.3, "gap_slope_with_log_volume_eV": 0.16, "least_direct_gap_slope_with_log_volume_eV": 0.05, "log_moment_slope_with_log_volume": 0.05, "hydrostatic_bulk_modulus_GPa": 70.1}, "structure": {"cell": {"a": 4.845, "c": 4.651}, "sites": [["Mg", "1a", 0, 0, 0], ["Ir", "1d", "1/3", "2/3", 0.5], ["F", "6l", 0.0136, 0.3413, 0.2513]], "relaxed_in": "r²SCAN", "starting_structure": "a calculated one from the Alexandria database"}, "ground_state": {"method": "r²SCAN", "program": "dft", "energy_above_hull_meV_per_atom": 15, "band_gap_eV": 0.56, "band_gap_with_spin_orbit_eV": 0.36, "magnetic_order": "antiferromagnetic"}, "notes_on_the_results": {"notes": ["With 2% less and more volume (steps of 0.02 in ln V), and the shape and atoms relaxed, in the same magnetic order, the pressure changes by +1.47 and −1.33 GPa, which is a bulk modulus of 70.1 GPa. Each 1% of volume changes a by 0.40% and c by 0.20%.", "The r²SCAN gap changes by −4 meV when squeezed and by +3 meV when stretched, so dE/d ln V is 0.16 eV and dE/dP is −2.3 meV per GPa.", "The least direct gap changes by −1 meV when squeezed and by +1 meV when stretched, so its dE/d ln V is 0.05 eV and its dE/dP is −0.7 meV per GPa.", "The integral of the spin density's size, which is 0.13 μB per atom, changes by −0.11% when squeezed and by +0.11% when stretched, so d ln m/d ln V is 0.05.", "A slope of under 1 eV in the volume is within the method's error, so even its sign is unsure.", "The remaining notes are on the crystal's structure and ground state.", "The crystal lies 15 meV per atom above another structure of this formula, one built by analogy with a form of MgRhF₆, in space group R-3.", "Without a U, the gap in r²SCAN of a compound with moments on an open d shell can be several times too narrow.", "Spin–orbit coupling takes the ground state's largest spin moment from 0.51 to 0.32 μB."]}, "run_times": {"this_property": ["r²SCAN relaxation in a fixed cell, 5 runs (16 atoms, 256 k-points, spin-polarised): from 14 s to 18 s (both of those: 4 steps) on 16 vCPUs (AMD EPYC), summing to 78 s.", "r²SCAN single point with band energies, 3 runs (16 atoms, 256 k-points, spin-polarised): from 11 s (bands at 27 k-points) to 13 s (bands at 26 k-points) on 16 vCPUs (AMD EPYC), summing to 36 s.", "Together these used 30 vCPU-minutes."]}}